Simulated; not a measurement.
{"compound": "Hg(C9H18NS2)2", "formula": "C18H36HgN2S4", "g_per_mol": 609.3, "ligands_with_charges_guessed_from_their_bond_lengths": {"C9H18NS2": "CC(C)CN(CC(C)C)C(=S)[S-], bound by 2 S"}, "crystal": "The start is a measured structure (Tiekink, 2003, doi:10.1039/b301318a; COD 7204895). As it's used here, it's in C2/c and is made of molecules, with 4 C18H36HgN2S4 in a primitive cell.", "method": "Plane-wave PAW DFT in VASP 6.6.1, at 520 eV, without spin–orbit coupling. rev-vdW-DF2 relaxed the crystal, with its cell and in its starting symmetry unless a mode at Γ proved clearly unstable, and the free molecule. r²SCAN-D4, r²SCAN+rVV10 and, in all but the dearest crystals, PBE0-D4 are single points on those structures. The compound is taken to stay this crystal and to evaporate whole: melting, other crystal forms, the loss of a ligand and decomposition weren't calculated, so a value doesn't show that it can be sublimed. Each molecule is in a cube that keeps it over 9 Å from its images, with a dipole correction. The crystal's k-mesh is 2×2×1 for its energies, in a primitive cell of 13.5×13.9×14.7 Å, and repeats over at least 10.5 Å for its relaxation. PBE0's exact exchange is cut off at 7 Å in both phases. No larger or smaller molecule was tried in the vapour. Its vibrations weren't calculated, so it has no vapour pressure, and the crystal's stability is untested.", "known_errors": ["In a check against measurements, rev-vdW-DF2 met our marks for enthalpies and temperatures, but missed our mark for changes between like compounds. They're mostly halides, carbonyls, cyclopentadienyls and β-diketonates, with no amide or alkoxide. Some vibrations, single points and gases' shapes were redone after its first scores.", "On 69 measured crystals the enthalpy's mean error was 13% in rev-vdW-DF2, 13% in r²SCAN-D4, 19% in r²SCAN+rVV10 and 11% in PBE0-D4, with biases of +8%, +3%, +17% and +3%. Part of that is the measurements', as two of one compound differ by 13% on average, in the 39 that have several. In rev-vdW-DF2 the change between 92 like pairs was off by 14 kJ/mol (81% of its mean size), with the right sign in 40 of the 53 changes of 10 kJ/mol or more.", "On 29, the kelvins at which a measured pressure is reached were off by 8%, 12%, 8% and 12%, in that order of methods, and the pressures by a mean 1.0, 1.6, 1.0 and 1.7 powers of ten. For the 16 metal-organics, hypothetical packings included, log10 of the calculated pressure over the measured one averaged +1.2, +1.9, +0.1 and +2.4, and 9 M(acac)3's entropies of sublimation were 12 to 20% too high, which r²SCAN+rVV10's high enthalpies offset.", "Hypothetical packings were off by 24% in 25 enthalpies and 15% in 6 temperatures, in rev-vdW-DF2. The worst temperature, ZrBr4's, was off by -44%.", "A second DFT program, our DFT code, repeated 44 early crystals' static energies on the same structures. It differed by a mean 1.5% in r²SCAN+rVV10, but was always lower in rev-vdW-DF2: by 4 to 7% for compounds with carbon, and by up to 18% for halides.", "In small crystals, 680 eV (six tested) or finer grids (five) moved the static energies by 0.6% at most. Another 3 Å on the least vacuum and the mesh's least repeat (eleven) moved them by up to 0.3%, or 2% in SbI3. A larger cell for the vibrations moved six crystals' entropies by up to 1.6%, and their lowest optical modes by up to 7%, but in 39 whose first cell had forces of over 0.04 eV/Å it moved the entropy by up to 6%, and in 17 of those a low mode by 10 to 58%. ", "For a random 30 early molecules of over 35 atoms, a longer search of the gas's shapes, from another seed, gained at most 0.6 kJ/mol (0.3% of the static energy). "], "spin": {"net_unpaired_electrons": "0", "about": "No other spin of the crystal's own molecule was calculated."}, "sublimation": [{"change": "Hg(C9H18NS2)2, crystal → Hg(C9H18NS2)2, gas", "static_energy_kJ_per_mol": {"rev-vdW-DF2": 178.9, "r²SCAN-D4": 159.8, "r²SCAN+rVV10": 183.1, "PBE0-D4": 156.1, "range": "27.0 kJ/mol, 16% of their mean size"}, "enthalpy_at_298_K_kJ_per_mol_guessed_as_2RT_less": {"rev-vdW-DF2": 174.0, "r²SCAN-D4": 154.8, "r²SCAN+rVV10": 178.1, "PBE0-D4": 151.1, "range": "27.0 kJ/mol, 16% of their mean size"}}], "parts_of_the_first_static_energy_kJ_per_mol": {"parting_the_rigid_molecules_in_rev-vdW-DF2": 188.4, "their_relaxing_in_the_gas_in_rev-vdW-DF2": -9.4, "the_D4_term_of_r²SCAN-D4": 104.8, "the_D4_term_of_PBE0-D4": 175.7}, "in_rev-vdW-DF2": {"mean_bonds_Å": {"measured": {"Hg–S": 2.57}, "relaxed_crystal": {"Hg–S": 2.622}, "gas": {"Hg–S": 2.596}}, "crystal": {"density_g_per_cm3": 1.669, "short_contacts_between_molecules_Å": {"H···H": 2.1, "S···H": 3.0, "C···H": 2.88, "Hg···S": 3.68}, "space_group": "C2/c", "hall_symbol": "-C 2yc", "cell_Å_and_degrees": [26.095, 13.489, 13.885, 90.0, 97.182, 90.0], "fractional_sites": "Hg 0.1756 0.2230 0.5847; S 0.2070 0.1901 0.7559; S 0.1254 0.0592 0.6516; S 0.0976 0.3528 0.5157; S 0.1835 0.2713 0.4148; N 0.1552 0.0528 0.8433; N 0.1122 0.3977 0.3332; C 0.1612 0.0955 0.7580; C 0.1286 0.3461 0.4142; C 0.2643 0.9840 0.8894; C 0.2607 0.0465 0.0610; C 0.0543 0.0871 0.9195; C 0.0307 0.9112 0.8701; C 0.1484 0.2829 0.0984; C 0.0595 0.2999 0.1499; C 0.1105 0.6304 0.3164; C 0.0285 0.6150 0.3950; C 0.1865 0.0798 0.9349; C 0.1182 0.9716 0.8502; C 0.1367 0.3861 0.2439; C 0.0669 0.4633 0.3301; C 0.2300 0.0059 0.9682; C 0.0615 0.0032 0.8484; C 0.1175 0.2945 0.1842; C 0.0791 0.5650 0.3772; H 0.2961 0.9340 0.9175; H 0.2425 0.9485 0.8253; H 0.2814 0.0526 0.8649; H 0.2912 0.9938 0.0891; H 0.2793 0.1178 0.0471; H 0.2355 0.0585 0.1182; H 0.0668 0.0643 0.9953; H 0.0762 0.1537 0.9037; H 0.0132 0.1082 0.9142; H 0.0361 0.8503 0.8193; H 0.0431 0.8838 0.9443; H 0.4891 0.4281 0.8641; H 0.1340 0.2190 0.0537; H 0.1445 0.3493 0.0516; H 0.1898 0.2711 0.1226; H 0.0365 0.3007 0.2114; H 0.0500 0.3673 0.1060; H 0.0469 0.2355 0.1044; H 0.1471 0.5954 0.3029; H 0.0884 0.6480 0.2453; H 0.1206 0.7012 0.3535; H 0.0357 0.6877 0.4301; H 0.0034 0.6280 0.3262; H 0.0067 0.5697 0.4418; H 0.2029 0.1542 0.9265; H 0.1604 0.0842 0.9913; H 0.1308 0.9327 0.9189; H 0.1216 0.9191 0.7905; H 0.1284 0.4537 0.2000; H 0.1789 0.3818 0.2641; H 0.0377 0.4248 0.3672; H 0.0513 0.4730 0.2532; H 0.2118 0.9355 0.9872; H 0.0478 0.0296 0.7743; H 0.1251 0.2290 0.2318; H 0.1019 0.5508 0.4484"}, "gas": {"Hg(C9H18NS2)2": {"search": "The learned potential OrbMol-v2 relaxed 40 shaken starts, with any groups turned, and no other isomer tried. DFT relaxed the shape that it has in the crystal's start, and the potential's lowest. The second ended lower, by 1.7 kJ/mol.", "ligand_atoms_at_bonding_distance": "Hg has 4 S", "dipole_D": 0.07, "structure_Å": "Hg 0.007 -0.045 -0.044; S -1.410 -2.201 0.056; S -0.780 -0.466 2.410; S 2.340 0.516 -1.020; S -0.145 2.113 -1.485; N -2.253 -2.693 2.543; N 2.247 2.740 -2.499; C -1.546 -1.863 1.747; C 1.546 1.871 -1.740; C -1.227 -2.618 6.234; C -0.847 -4.475 4.561; C -5.283 -2.816 2.363; C -4.952 -4.731 0.743; C 0.733 6.254 -2.694; C 2.847 5.547 -1.498; C 3.258 1.937 -5.248; C 5.410 1.279 -4.093; C -2.316 -2.476 3.997; C -2.984 -3.841 1.987; C 1.614 3.948 -3.048; C 3.667 2.508 -2.802; C -1.077 -2.976 4.755; C -4.336 -3.472 1.357; C 1.487 5.097 -2.035; C 3.904 1.496 -3.934; H -0.341 -2.932 6.805; H -1.353 -1.533 6.374; H -2.104 -3.122 6.675; H 0.050 -4.802 5.109; H -1.702 -5.061 4.941; H -0.698 -4.732 3.500; H -5.505 -3.499 3.202; H -4.860 -1.888 2.776; H -6.239 -2.560 1.882; H -4.285 -5.178 -0.010; H -5.148 -5.492 1.519; H -5.909 -4.500 0.254; H 0.596 7.085 -1.987; H 1.291 6.643 -3.564; H -0.262 5.938 -3.043; H 3.492 5.921 -2.313; H 2.723 6.364 -0.771; H 3.376 4.727 -0.988; H 2.168 2.055 -5.149; H 3.679 2.897 -5.596; H 3.440 1.191 -6.037; H 5.617 0.534 -4.875; H 5.915 2.217 -4.383; H 5.866 0.923 -3.156; H -2.453 -1.398 4.179; H -3.212 -2.998 4.367; H -3.142 -4.558 2.808; H -2.343 -4.326 1.233; H 2.222 4.277 -3.906; H 0.616 3.675 -3.425; H 4.165 2.160 -1.883; H 4.107 3.480 -3.077; H -0.206 -2.431 4.350; H -4.131 -2.752 0.545; H 0.882 4.722 -1.192; H 3.445 0.542 -3.619"}}}, "run_times": ["r²SCAN single point on a molecule, to choose its spin, in VASP (61 atoms): 92 s on 16 vCPUs (Intel Xeon).", "rev-vdW-DF2 relaxation of a crystal and its cell in VASP (244 atoms): 955 s on 32 vCPUs (AMD EPYC).", "single points on a crystal, up to r²SCAN+rVV10, in VASP (244 atoms): 2,535 s on 32 vCPUs (AMD EPYC).", "single points on a crystal, up to PBE0, in VASP (244 atoms): 7,148 s on 32 vCPUs (AMD EPYC).", "rev-vdW-DF2 single point on a molecule in its crystal's shape, in VASP (61 atoms): 353 s on 16 vCPUs (AMD EPYC).", "a search of a molecule's shapes, with the learned potential OrbMol-v2 (61 atoms): 123 s on 8 vCPUs (Intel Xeon).", "rev-vdW-DF2 relaxation of a molecule in VASP, 2 runs (61 atoms): 1,545 to 3,526 s each on 16 vCPUs (AMD EPYC, Intel Xeon).", "single points on a molecule, up to r²SCAN+rVV10, in VASP (61 atoms): 1,326 s on 16 vCPUs (AMD EPYC).", "single points on a molecule, up to PBE0, in VASP (61 atoms): 401 s on 16 vCPUs (AMD EPYC)."]}